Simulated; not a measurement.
{"series": "Monolayers with B as an adatom", "what_changes": "the host", "about": "These values are gathered from the members' own records, and the series may have further members that aren't given here. A pair of members is compared in the methods that have both. The methods disagree on it if two put it in opposite orders, each by more than any stated margin, and it's otherwise too close to tell if one is within that margin. Signs are counted likewise. A percentage is null where the mean size is within the margin. Agreement between methods doesn't show that they're right.", "quantities": [{"quantity": "the neutral defect's formation energy, with every element from its own phase, in eV", "methods_and_checks": ["Plane-wave DFT, of single defects or pairs in free-standing monolayers, in cells of 72 to 252 sites at Γ, with no spin–orbit coupling. Each charge's lowest shape and spin was searched for, and charged cells are corrected to a lone defect. HSE06, r²SCAN+rVV10 and rev-vdW-DF2 are relaxed on their own lattices. The screened hybrid, whose exact exchange follows the sheet's screening, is a single point on HSE06's structure. X_Y is X on a site of Y, v a vacancy, ad an adatom and i an interstitial. The levels missed their lab check, by about 15% of the gap against 12 that were measured on substrates, and ordered those no better than chance. HSE06's type of doping was right in 24 of 26 cases. No formation energy was checked against a measurement."], "members": [{"member": "B_ad in MoS₂", "note": "At the charge 0 the same atoms were 0.6 eV lower as another defect, in HSE06, which isn't counted.", "HSE06": 3.48, "r²SCAN+rVV10": 3.47, "rev-vdW-DF2": 3.46}, {"member": "B_ad in WS₂", "note": "At the charge 0 the same atoms were 1.2 eV lower as another defect, in HSE06, which isn't counted.", "HSE06": 4.26, "r²SCAN+rVV10": 4.22, "rev-vdW-DF2": 4.11}, {"member": "B_ad in WSe₂", "note": "At the charge 0, r²SCAN+rVV10 has another shape or spin than HSE06, and rev-vdW-DF2 starts from that. At the charge 0 the same atoms were 1.4 eV lower as another defect, in HSE06, which isn't counted.", "HSE06": 4.25, "r²SCAN+rVV10": 4.17, "rev-vdW-DF2": 4.05}, {"member": "B_ad in MoSe₂", "note": "At the charge 0 the same atoms were 0.8 eV lower as another defect, in HSE06, which isn't counted.", "HSE06": 3.62, "r²SCAN+rVV10": 3.63, "rev-vdW-DF2": 3.61}, {"member": "B_ad in MoTe₂", "note": "At the charge 0 the same atoms were 2.2 eV lower as another defect, in HSE06, which isn't counted.", "HSE06": 3.44, "r²SCAN+rVV10": 3.43, "rev-vdW-DF2": 3.43}, {"member": "B_ad in h-BN", "HSE06": 5.74, "r²SCAN+rVV10": 5.63, "rev-vdW-DF2": 5.51}, {"member": "B_ad in InSe", "note": "In HSE06 the neutral adatom has moved one of the sheet's atoms 1.5 Å off its site, so this isn't a plain adatom's value. At the charge 0 the same atoms were 0.8 eV lower as another defect, in HSE06, which isn't counted.", "HSE06": 3.98, "r²SCAN+rVV10": 3.95, "rev-vdW-DF2": 3.58}, {"member": "B_ad in phosphorene", "HSE06": 3.07, "r²SCAN+rVV10": 2.87, "rev-vdW-DF2": 2.65}, {"member": "B_ad in HfS₂", "note": "The defect overlaps its images, so this value depends on the cell's size. In r²SCAN+rVV10 it moves by +0.14 eV from Γ to the zone's boundary. In r²SCAN+rVV10 and rev-vdW-DF2 a carrier spreads over the cell, unlike in HSE06.", "HSE06": 3.32, "r²SCAN+rVV10": 3.17, "rev-vdW-DF2": 2.66}, {"member": "B_ad in PtSe₂", "note": "The defect overlaps its images, so this value depends on the cell's size. In r²SCAN+rVV10 it moves by +0.12 eV from Γ to the zone's boundary. At the charge 0 the same atoms were 0.8 eV lower as another defect, in HSE06, which isn't counted.", "HSE06": 2.17, "r²SCAN+rVV10": 2.21, "rev-vdW-DF2": 2.13}, {"member": "B_ad in SnS₂", "note": "At the charge 0, r²SCAN+rVV10 has another shape or spin than HSE06, and rev-vdW-DF2 starts from that. At the charge 0 the same atoms were 1.3 eV lower as another defect, in HSE06, which isn't counted.", "HSE06": 2.53, "r²SCAN+rVV10": 2.59, "rev-vdW-DF2": 2.08}], "agreement": {"margin": 0.1, "all methods": {"on_each_member's_sign": {"agree": 11, "disagree": 0}, "on_each_pair's_order": {"agree": 50, "disagree": 0, "too_close_to_tell": 5}}, "r²SCAN+rVV10 against HSE06": {"on_each_member's_sign": {"agree": 11, "disagree": 0}, "on_each_pair's_order": {"agree": 53, "disagree": 0, "too_close_to_tell": 2}, "mean_difference": -0.0473, "mean_absolute_difference_as_percent_of_the_mean_size": 1.9, "mean_absolute_difference_in_changes_between_members_as_percent_of_their_mean_size": 8.7}, "rev-vdW-DF2 against HSE06": {"on_each_member's_sign": {"agree": 11, "disagree": 0}, "on_each_pair's_order": {"agree": 50, "disagree": 0, "too_close_to_tell": 5}, "mean_difference": -0.235, "mean_absolute_difference_as_percent_of_the_mean_size": 6.5, "mean_absolute_difference_in_changes_between_members_as_percent_of_their_mean_size": 23.5}}}, {"quantity": "the (+1/0) level, in eV above the middle of each method's own gap", "methods_and_checks": ["Plane-wave DFT, of single defects or pairs in free-standing monolayers, in cells of 72 to 252 sites at Γ, with no spin–orbit coupling. Each charge's lowest shape and spin was searched for, and charged cells are corrected to a lone defect. HSE06, r²SCAN+rVV10 and rev-vdW-DF2 are relaxed on their own lattices. The screened hybrid, whose exact exchange follows the sheet's screening, is a single point on HSE06's structure. X_Y is X on a site of Y, v a vacancy, ad an adatom and i an interstitial. The levels missed their lab check, by about 15% of the gap against 12 that were measured on substrates, and ordered those no better than chance. HSE06's type of doping was right in 24 of 26 cases. No formation energy was checked against a measurement."], "members": [{"member": "B_ad in MoS₂", "note": "HSE06's gap is 2.22 eV. At the charge 0 the same atoms were 0.6 eV lower as another defect, in HSE06, which isn't counted.", "HSE06": -0.06, "screened hybrid": 0.01, "r²SCAN+rVV10": 0.01, "rev-vdW-DF2": 0.06}, {"member": "B_ad in WS₂", "note": "HSE06's gap is 2.36 eV. At the charge 0 the same atoms were 1.2 eV lower as another defect, in HSE06, which isn't counted.", "HSE06": -0.01, "screened hybrid": 0.05, "r²SCAN+rVV10": 0.08, "rev-vdW-DF2": 0.07}, {"member": "B_ad in WSe₂", "note": "HSE06's gap is 2.08 eV. At the charge 0, r²SCAN+rVV10 has another shape or spin than HSE06, and rev-vdW-DF2 starts from that. At the charge +1 the same atoms were 0.4 eV lower as another defect, in r²SCAN+rVV10, which isn't counted. At the charge 0 the same atoms were 1.4 eV lower as another defect, in HSE06, which isn't counted.", "HSE06": -0.04, "screened hybrid": 0.0, "r²SCAN+rVV10": -0.03, "rev-vdW-DF2": -0.04}, {"member": "B_ad in MoSe₂", "note": "HSE06's gap is 1.98 eV. At the charge +1 the same atoms were 0.2 eV lower as another defect, in r²SCAN+rVV10's rough search, which isn't counted. At the charge 0 the same atoms were 0.8 eV lower as another defect, in HSE06, which isn't counted.", "HSE06": -0.1, "screened hybrid": -0.05, "r²SCAN+rVV10": -0.03, "rev-vdW-DF2": 0.01}, {"member": "B_ad in MoTe₂", "note": "HSE06's gap is 1.57 eV. At the charge +1 the same atoms were 1.9 eV lower as another defect, in r²SCAN+rVV10's rough search, which isn't counted. At the charge 0 the same atoms were 2.2 eV lower as another defect, in HSE06, which isn't counted.", "HSE06": -0.08, "screened hybrid": -0.02, "r²SCAN+rVV10": -0.01, "rev-vdW-DF2": 0.05}, {"member": "B_ad in h-BN", "note": "HSE06's gap is 5.67 eV.", "HSE06": -0.85, "screened hybrid": -0.71, "r²SCAN+rVV10": -1.2, "rev-vdW-DF2": -0.92}, {"member": "B_ad in InSe", "note": "HSE06's gap is 2.27 eV. In HSE06 the neutral adatom has moved one of the sheet's atoms 1.5 Å off its site, so this isn't a plain adatom's value. At the charge +1 the same atoms were 0.5 eV lower as another defect, in HSE06, which isn't counted. At the charge 0 the same atoms were 0.8 eV lower as another defect, in HSE06, which isn't counted.", "HSE06": -0.23, "screened hybrid": -0.3, "r²SCAN+rVV10": -0.43, "rev-vdW-DF2": -0.19}, {"member": "B_ad in phosphorene", "note": "HSE06's gap is 1.60 eV.", "HSE06": -0.27, "screened hybrid": -0.34, "r²SCAN+rVV10": -0.34, "rev-vdW-DF2": -0.27}, {"member": "B_ad in HfS₂", "note": "HSE06's gap is 2.18 eV. In r²SCAN+rVV10, rev-vdW-DF2 and r²SCAN+rVV10 with spin–orbit coupling a carrier spreads over the cell, unlike in HSE06. In HSE06 the charge 0 is never the lowest (negative U).", "HSE06": 0.79, "screened hybrid": 0.77, "r²SCAN+rVV10": 0.58, "rev-vdW-DF2": 0.39}, {"member": "B_ad in PtSe₂", "note": "HSE06's gap is 1.98 eV. At the charge +1 the same atoms were 0.7 eV lower as another defect, in r²SCAN+rVV10's rough search, which isn't counted. At the charge 0 the same atoms were 0.8 eV lower as another defect, in HSE06, which isn't counted.", "HSE06": -0.21, "screened hybrid": -0.17, "r²SCAN+rVV10": -0.16, "rev-vdW-DF2": -0.12}, {"member": "B_ad in SnS₂", "note": "HSE06's gap is 2.52 eV. The defect overlaps its images, so this value depends on the cell's size. In r²SCAN+rVV10 it moves by -0.13 eV from Γ to the zone's boundary. At the charge +1, r²SCAN+rVV10 has another shape or spin than HSE06, and rev-vdW-DF2 starts from that. At the charge 0, r²SCAN+rVV10 has another shape or spin than HSE06, and rev-vdW-DF2 starts from that. At the charge +1 the same atoms were 1.5 eV lower as another defect, in r²SCAN+rVV10's rough search, which isn't counted. At the charge 0 the same atoms were 1.3 eV lower as another defect, in HSE06, which isn't counted.", "HSE06": 0.6, "screened hybrid": 0.47, "r²SCAN+rVV10": 0.56, "rev-vdW-DF2": 0.77}], "agreement": {"margin": 0.1, "all methods": {"on_each_member's_sign": {"agree": 6, "disagree": 0, "too_close_to_tell": 5}, "on_each_pair's_order": {"agree": 40, "disagree": 1, "too_close_to_tell": 14}}, "screened hybrid against HSE06": {"on_each_member's_sign": {"agree": 6, "disagree": 0, "too_close_to_tell": 5}, "on_each_pair's_order": {"agree": 42, "disagree": 0, "too_close_to_tell": 13}, "mean_difference": 0.0155, "mean_absolute_difference_as_percent_of_the_mean_size": 23.1, "mean_absolute_difference_in_changes_between_members_as_percent_of_their_mean_size": 19.4}, "r²SCAN+rVV10 against HSE06": {"on_each_member's_sign": {"agree": 6, "disagree": 0, "too_close_to_tell": 5}, "on_each_pair's_order": {"agree": 41, "disagree": 0, "too_close_to_tell": 14}, "mean_difference": -0.0464, "mean_absolute_difference_as_percent_of_the_mean_size": 38.0, "mean_absolute_difference_in_changes_between_members_as_percent_of_their_mean_size": 35.4}, "rev-vdW-DF2 against HSE06": {"on_each_member's_sign": {"agree": 6, "disagree": 0, "too_close_to_tell": 5}, "on_each_pair's_order": {"agree": 40, "disagree": 1, "too_close_to_tell": 14}, "mean_difference": 0.0245, "mean_absolute_difference_as_percent_of_the_mean_size": 37.3, "mean_absolute_difference_in_changes_between_members_as_percent_of_their_mean_size": 33.6}}}, {"quantity": "the (0/-1) level, in eV above the middle of each method's own gap", "methods_and_checks": ["Plane-wave DFT, of single defects or pairs in free-standing monolayers, in cells of 72 to 252 sites at Γ, with no spin–orbit coupling. Each charge's lowest shape and spin was searched for, and charged cells are corrected to a lone defect. HSE06, r²SCAN+rVV10 and rev-vdW-DF2 are relaxed on their own lattices. The screened hybrid, whose exact exchange follows the sheet's screening, is a single point on HSE06's structure. X_Y is X on a site of Y, v a vacancy, ad an adatom and i an interstitial. The levels missed their lab check, by about 15% of the gap against 12 that were measured on substrates, and ordered those no better than chance. HSE06's type of doping was right in 24 of 26 cases. No formation energy was checked against a measurement."], "members": [{"member": "B_ad in MoS₂", "note": "HSE06's gap is 2.22 eV. At the charge 0 the same atoms were 0.6 eV lower as another defect, in HSE06, which isn't counted. At the charge -1 the same atoms were 1.2 eV lower as another defect, in r²SCAN+rVV10's rough search, which isn't counted.", "HSE06": 1.04, "screened hybrid": 1.0, "r²SCAN+rVV10": 0.97, "rev-vdW-DF2": 0.97}, {"member": "B_ad in WS₂", "note": "HSE06's gap is 2.36 eV. At the charge 0 the same atoms were 1.2 eV lower as another defect, in HSE06, which isn't counted. At the charge -1 the same atoms were 2.0 eV lower as another defect, in r²SCAN+rVV10's rough search, which isn't counted.", "HSE06": 1.03, "screened hybrid": 1.01, "r²SCAN+rVV10": 0.94, "rev-vdW-DF2": 0.88}, {"member": "B_ad in WSe₂", "note": "HSE06's gap is 2.08 eV. At the charge 0, r²SCAN+rVV10 has another shape or spin than HSE06, and rev-vdW-DF2 starts from that. At the charge -1, r²SCAN+rVV10 has another shape or spin than HSE06, and rev-vdW-DF2 starts from that. At the charge 0 the same atoms were 1.4 eV lower as another defect, in HSE06, which isn't counted. At the charge -1 the same atoms were 0.4 eV lower as another defect, in HSE06, which isn't counted.", "HSE06": 0.95, "screened hybrid": 0.93, "r²SCAN+rVV10": 0.86, "rev-vdW-DF2": 0.69}, {"member": "B_ad in MoSe₂", "note": "HSE06's gap is 1.98 eV. At the charge 0 the same atoms were 0.8 eV lower as another defect, in HSE06, which isn't counted.", "HSE06": 0.82, "screened hybrid": 0.81, "r²SCAN+rVV10": 0.81, "rev-vdW-DF2": 0.82}, {"member": "B_ad in MoTe₂", "note": "HSE06's gap is 1.57 eV. At the charge 0 the same atoms were 2.2 eV lower as another defect, in HSE06, which isn't counted. At the charge -1 the same atoms were 1.5 eV lower as another defect, in r²SCAN+rVV10's rough search, which isn't counted.", "HSE06": 0.63, "screened hybrid": 0.65, "r²SCAN+rVV10": 0.65, "rev-vdW-DF2": 0.71}, {"member": "B_ad in h-BN", "note": "HSE06's gap is 5.67 eV.", "HSE06": 1.52, "screened hybrid": 1.85, "r²SCAN+rVV10": 1.25, "rev-vdW-DF2": 1.24}, {"member": "B_ad in InSe", "note": "HSE06's gap is 2.27 eV. In HSE06 the neutral adatom has moved one of the sheet's atoms 1.5 Å off its site, so this isn't a plain adatom's value. At the charge 0 the same atoms were 0.8 eV lower as another defect, in HSE06, which isn't counted. At the charge -1 the same atoms were 0.5 eV lower as another defect, in HSE06, which isn't counted.", "HSE06": 0.44, "screened hybrid": 0.45, "r²SCAN+rVV10": 0.39, "rev-vdW-DF2": 0.47}, {"member": "B_ad in phosphorene", "note": "HSE06's gap is 1.60 eV. At the charge -1 the same atoms were 1.6 eV lower as another defect, in r²SCAN+rVV10's rough search, which isn't counted.", "HSE06": 0.47, "screened hybrid": 0.49, "r²SCAN+rVV10": 0.47, "rev-vdW-DF2": 0.44}, {"member": "B_ad in HfS₂", "note": "HSE06's gap is 2.18 eV. In r²SCAN+rVV10, rev-vdW-DF2 and r²SCAN+rVV10 with spin–orbit coupling a carrier spreads over the cell, unlike in HSE06. In HSE06 the charge 0 is never the lowest (negative U).", "HSE06": 0.77, "screened hybrid": 0.58, "r²SCAN+rVV10": 0.76, "rev-vdW-DF2": 0.95}, {"member": "B_ad in PtSe₂", "note": "HSE06's gap is 1.98 eV. The defect overlaps its images, so this value depends on the cell's size. In r²SCAN+rVV10 it moves by +0.25 eV from Γ to the zone's boundary. At the charge 0 the same atoms were 0.8 eV lower as another defect, in HSE06, which isn't counted.", "HSE06": 0.96, "screened hybrid": 1.02, "r²SCAN+rVV10": 0.85, "rev-vdW-DF2": 0.75}, {"member": "B_ad in SnS₂", "note": "HSE06's gap is 2.52 eV. At the charge 0, r²SCAN+rVV10 has another shape or spin than HSE06, and rev-vdW-DF2 starts from that. At the charge 0 the same atoms were 1.3 eV lower as another defect, in HSE06, which isn't counted. At the charge -1 the same atoms were 0.9 eV lower as another defect, in r²SCAN+rVV10's rough search, which isn't counted.", "HSE06": 0.92, "screened hybrid": 0.96, "r²SCAN+rVV10": 0.9, "rev-vdW-DF2": 0.72}], "agreement": {"margin": 0.1, "all methods": {"on_each_member's_sign": {"agree": 11, "disagree": 0}, "on_each_pair's_order": {"agree": 29, "disagree": 5, "too_close_to_tell": 21}}, "screened hybrid against HSE06": {"on_each_member's_sign": {"agree": 11, "disagree": 0}, "on_each_pair's_order": {"agree": 40, "disagree": 0, "too_close_to_tell": 15}, "mean_difference": 0.0182, "mean_absolute_difference_as_percent_of_the_mean_size": 8.0, "mean_absolute_difference_in_changes_between_members_as_percent_of_their_mean_size": 35.0}, "r²SCAN+rVV10 against HSE06": {"on_each_member's_sign": {"agree": 11, "disagree": 0}, "on_each_pair's_order": {"agree": 38, "disagree": 0, "too_close_to_tell": 17}, "mean_difference": -0.0636, "mean_absolute_difference_as_percent_of_the_mean_size": 7.7, "mean_absolute_difference_in_changes_between_members_as_percent_of_their_mean_size": 24.9}, "rev-vdW-DF2 against HSE06": {"on_each_member's_sign": {"agree": 11, "disagree": 0}, "on_each_pair's_order": {"agree": 33, "disagree": 4, "too_close_to_tell": 18}, "mean_difference": -0.0827, "mean_absolute_difference_as_percent_of_the_mean_size": 15.6, "mean_absolute_difference_in_changes_between_members_as_percent_of_their_mean_size": 52.2}}}]}